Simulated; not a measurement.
{"formula": "HfSnS3", "space_group": "Pnma", "property": "point defect", "of": {"defect": "interstitial S"}, "method": {"name": "HSE06 supercell at one k-point, with the atoms held where r²SCAN+rVV10 left them after a search in PBEsol, and corrected for its size", "program": "VASP 6.6.1, with our DFT code for the band gap and the permittivities, and pydefect 0.10.1 for the correction"}, "notes": ["Charges from 0 to −2 were calculated, in a supercell of 60 atoms whose images lie 9.9 Å apart. There, at one mean-value k-point, away from Γ, VASP relaxed nine defect structures with PBEsol, and then, with r²SCAN+rVV10, the best at each charge that the defect held. A relaxation stops, often at its first step in the second functional, once it is predicted to gain under 4 meV more in the first or 8 meV in the second, and that gain is counted. One that runs out of steps may have up to 50 meV left. The size correction (after Kumagai and Oba) uses a static permittivity of 15 to 28 by axis.", "VASP then ran HSE06 on three of the defect's structures and on the perfect cell, with the atoms held. Those are the states that were stable in r²SCAN or might become so, and the hybrid hasn't tested any other charge. The valence-band top is the perfect cell's highest level, moved by r²SCAN's step from its k-point to the true top, and the gap of 1.7 eV is HSE06's by our DFT code. These values leave out spin–orbit coupling, which hardly changes the ground state's gap.", "Only its likeliest places were calculated, so a lower one may have been missed. Only the nearest neighbours are listed, so longer bonds may be left out.", "The remaining notes are on the crystal's structure and ground state.", "The gap in r²SCAN+rVV10 is typically 20 to 30% too narrow, by our tests."], "structure": {"cell": {"a": 9.232, "b": 3.694, "c": 13.888}, "sites": [["Hf", "4c", 0.1604, 0.25, 0.0498], ["Sn", "4c", 0.0439, 0.25, 0.6712], ["S", "4c", 0.0142, 0.25, 0.8933], ["S", "4c", 0.1723, 0.25, 0.4942], ["S", "4c", 0.2691, 0.25, 0.2158]], "relaxed_in": "r²SCAN+rVV10", "starting_structure": "a measured one from the Crystallography Open Database"}, "values": {"host_band_gap_eV": 1.67, "stable_charges": [0, -2], "further_charges_may_be_stable": true, "transition_levels": [{"charges": "0/-2", "above_valence_band_eV": 1.33, "below_conduction_band_eV": 0.34}]}, "ground_state": {"method": "r²SCAN+rVV10", "program": "our DFT code", "energy_above_hull_meV_per_atom": 0, "magnetic_order": "none"}, "notes_on_the_results": {"notes": ["As the Fermi level rises through the gap, the defect's charge goes from 0 to −2. (0/−2) lies 1.33 eV above the valence-band top and 0.34 eV below the conduction-band bottom. It takes more than one electron at once (negative U), and there the charge −1 lies 0.37 eV higher. No positive state was found to be stable in the gap.", "Counting from the valence-band top, the study from r²SCAN+rVV10's energies, in the same gap, has (0/−2) at 1.28 eV.", "At a charge of −2, it has 3 Hf at 2.52 Å and 4 S at 2.66 to 2.91 Å. At a charge of 0, it has 1 S at 2.07 Å, and one S atom has moved 1.2 Å away from it.", "No run was made at a positive charge, since the search stops where PBEsol shows no level of the defect's own for more holes, so such a state isn't ruled out."], "on_the_method": {"known_error": "This sort of defect wasn't checked systematically, but donors' levels deeper than 0.1 eV were 0.3 eV from measured ones on average, and anion vacancies' 0.5 eV."}}, "run_times": {"this_property": ["Our DFT code, r²SCAN single point, 2 runs (20 atoms): 7 s (20 k-points) and 30 s (84 k-points) on 4 vCPUs (AMD EPYC).", "Our DFT code, r²SCAN single point with band energies, 2 runs (20 atoms, 20 k-points): 11 s (bands at 20 k-points) and 14 s (bands at 92 k-points) on 16 vCPUs (AMD EPYC).", "Our DFT code, HSE06 single point with band energies (20 atoms, 32 k-points, bands at 4 k-points): 3.8 min on 32 vCPUs (AMD EPYC).", "Our DFT code, r²SCAN single point with band energies (20 atoms, 48 k-points, bands at 4 k-points): 32 s on 4 vCPUs (AMD EPYC).", "Our DFT code, r²SCAN DFPT Γ-point phonons, permittivity and Born charges with their ground state (20 atoms, 60 k-points, further k-points of its own for the field's response): 3.5 min on 16 vCPUs (AMD EPYC).", "pydefect, finite-size charge corrections, 8 runs: 2 to 3 s each on 4 vCPUs, summing to 20 s.", "Its runs, timed or not, include those on the perfect crystal, and the semilocal search for the defect's structures."]}}